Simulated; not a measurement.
{"formula": "Sr2GaSbO6", "space_group": "I4/m", "property": "point defect", "of": {"defect": "F on O's site", "site": ["O", "4e", 0, 0, 0.2513]}, "method": {"name": "r²SCAN supercell at one k-point, searched from several starting structures in PBEsol, corrected for its size, and set against HSE06's band edges", "program": "VASP 6.6.1, with our DFT code for the band edges and the permittivity, and pydefect 0.10.1 for the correction", "known_error": "Twenty donors' levels were 0.15 eV from measured ones on average, but the seven deeper than 0.1 eV were 0.4 off and the worst 1.4; formation energies were 0.5 eV off for Schottky and Frenkel pairs, nearly all in halides, and a like calculation of neutral oxygen vacancies was 0.8 eV off."}, "notes": ["Charges from +1 to −1 were calculated, in a supercell of 60 atoms whose images lie 9.6 Å apart. There, at one mean-value k-point, away from Γ, VASP relaxed twelve defect structures with PBEsol, and then, with r²SCAN, the best at each charge that the defect held. A relaxation stops, often at its first step in the second functional, once it is predicted to gain under 4 meV more in the first or 8 meV in the second, and that gain is counted. One that runs out of steps may have up to 50 meV left. The size correction (after Kumagai and Oba) uses a static permittivity of 17.3 to 17.6 by axis. Of two sites it is on the one that is lowest at a charge of +1, by 0.04 eV in PBEsol. Its other charges were started only there, and on another site its levels may differ.", "The remaining notes are on the crystal's structure and ground state.", "The gap in r²SCAN is typically 20 to 30% too narrow, by our tests."], "caution": "Some of these results are doubtful; see the notes after them.", "structure": {"cell": {"a": 5.535, "c": 7.961}, "sites": [["Sr", "4d", 0, 0.5, 0.25], ["Ga", "2a", 0, 0, 0], ["Sb", "2b", 0, 0, 0.5], ["O", "4e", 0, 0, 0.2513], ["O", "8h", 0.2151, 0.2847, 0]], "relaxed_in": "r²SCAN", "starting_structure": "a calculated one from the Materials Project"}, "values": {"host_band_gap_eV": 3.23, "stable_charges": [1, 0], "transition_levels": [{"charges": "+1/0", "above_valence_band_eV": 3.22, "below_conduction_band_eV": 0.01, "kind": "shallow donor"}], "formation_energy_with_fermi_level_at_valence_band_top_eV": {"+1": -1.71, "0": 1.51}, "formation_energy_with_fermi_level_in_mid_gap_eV": -0.09, "growth_for_these_energies": {"favours_the_defect": "most", "chemical_potentials_from_elements_at_0_K_eV": {"F": -4.33, "O": -2.44}, "in_equilibrium_with": ["solid Sr₂Sb₂O₇ from the Materials Project", "solid SrF₂ from the Materials Project", "solid SrGa₂O₄ from the Materials Project", "solid Sr₂Sb₂O₅ (structure by analogy)"]}}, "ground_state": {"method": "r²SCAN", "program": "our DFT code", "energy_above_hull_meV_per_atom": 0, "magnetic_order": "none"}, "notes_on_the_results": {"notes": ["Aligned by the mean electrostatic potential, HSE06's valence-band top lies 0.84 eV below r²SCAN's, and its conduction-band bottom 0.22 eV above r²SCAN's, whose gap is 2.18 eV with the supercell's settings. These values leave out spin–orbit coupling, which hardly changes the ground state's gap. Unless it is said below, a deep level stays put while those edges move, so its depth changes by that edge's shift.", "The level (+1/0) is shallow: no deeper state of its electron was found by a search that began in PBEsol, and a hydrogen-like model with a calculated band mass of 0.3 free-electron masses binds it by roughly 0.013 eV.", "At a charge of +1, it has 1 Sb at 2.11 Å, 1 Ga at 2.12 Å and 4 Sr at 2.83 Å, where O had 1 Sb at 1.98 Å, 1 Ga at 2.00 Å and 4 Sr at 2.77 Å.", "At a charge of −1 the extra electrons spread widely from each of the search's usual starting structures that settled in PBEsol, whose conduction band lies too low. So four distorted starting structures were relaxed again at a k-point where that band lies 0.90 eV higher. The lowest structure that kept those electrons localised was relaxed in r²SCAN at the usual k-point, and kept them there too.", "With the Fermi level at the valence-band top, the formation energy is 6.00 eV at a charge of −1. By these runs that charge is never stable, and in a larger cell the defect may not keep it.", "F₂ and O₂ are taken as no richer than at 1000 K and 1 bar, and all else is at 0 K. With the Fermi level less than 1.71 eV above the valence-band top its energy is below zero, so it would form until it had pushed the Fermi level back.", "Only the nearest neighbours are listed, so longer bonds may be left out. HSE06 often makes so wide a gap too narrow, by a few tenths of an eV or, in the widest, by over 2 eV, so levels may lie further from one edge or both than is given, and one just inside the true gap may be missed. The edges' error also passes into the formation energies of charged states, and of those with a shallow or localised carrier."]}, "run_times": {"this_property": ["Our DFT code, HSE06 single point with band energies (10 atoms, 4×4×4 k-mesh, bands at 2 k-points): 12 s on 16 vCPUs (AMD EPYC).", "Our DFT code, r²SCAN single point with band energies (10 atoms, 6×6×6 k-mesh, bands at 4 k-points): 12 s on 4 vCPUs (Intel Xeon Platinum 8259CL).", "Our DFT code, r²SCAN DFPT Γ-point phonons, permittivity and Born charges with their ground state (10 atoms, 5×5×5 k-mesh, further k-points of its own for the field's response): 45 s on 4 vCPUs (AMD EPYC 9R45).", "pydefect, finite-size charge corrections, 12 runs: 2 to 4 s each on 4 vCPUs (AMD EPYC), summing to 34 s.", "Its runs, timed or not, include those on the perfect crystal, and any on an element, but not those behind its hull of competing phases."]}}